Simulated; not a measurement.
{"material": "amorphous Hf₀.₈P₀.₂O₂.₁ on GaN", "family": "amorphous insulators on GaN and silicon carbide", "design": {"channel": "GaN", "host": "Hf", "guest": "P", "share": 0.2, "nitrogen": 0}, "what": "one cell of amorphous Hf₀.₈P₀.₂O₂.₁", "formula": "Hf24O63P6", "method": "Quenched from the melt with the learned potential PET-MAD, which also gave the vibrations, and relaxed with its cell in r²SCAN (our DFT code). The gap with vibrations is from one snapshot, so its difference from the gap at rest is noisy. A gap is at Γ. It passes over one filled level for every 20 anions, and up to as many empty ones that are spread over fewer than ten atoms. The optical permittivity is from r²SCAN in VASP.", "check_against_measurements": {"summary": "Barriers for holes were compared with 18 photoemission values from three groups, mostly of simple oxides on GaN. A change of insulator within one group's values was 0.63 eV off, against 1.03 eV for predicting no change, but among the metal oxides alone it was hardly better than predicting no change. Barriers for electrons failed the same check (1.6 eV off, no better than no change), and oxynitrides, the interface's own dipole and the other properties are unchecked.", "properties": {"barrier for holes": {"bar": "missed, with an error in a change of 0.63 eV, where 0.5 was allowed and predicting no change gives 1.03", "least_change_taken_as_resolved": "0.65 eV"}}, "failed": {"barrier for electrons": "an error in a change of 1.63 eV, against a bar of 0.50 and 1.60 for predicting no change"}}, "known_limit": "Against 12 measured cases on GaN and SiC, ten of this method's conduction edges were within about 0.8 eV, as often high as low. MgO's was about 3 eV too low, and that of an oxide of Al and Ti 1.5 eV too high. So a change in the barrier for electrons between insulators was no better than predicting none.", "caveats": ["By our own rule, a cell is partly crystallised if its cations' strongest Bragg peak is over half a perfect crystal's. Glassy ones have 0.15 to 0.4 of it, and some lie between.", "The hybrid's gaps of these glasses can miss those of real films by about 2 eV either way. Silica's is 9.9 eV against a measured 8.9 (Afanas'ev and Stesmans, 2000), and MgO's barriers on GaN are 2.3 eV for holes and 0.1 for electrons, against a measured 1.2 and 2.8 (Supardan and colleagues, 2019)."], "quench_ps": 13.8, "partly_crystallised": false, "density_g_cm3": 6.349, "optical_permittivity_zz": 3.11, "gap_ev": {"r2scan": 4.825, "hse06": 5.905, "dielectric_dependent_pbe0": 7.358, "dielectric_dependent_pbe0_with_vibrations": 7.253}, "cations": {"Hf": {"anions_around": 6.042, "median_bond_angstrom": 2.089}, "P": {"anions_around": 4.0, "median_bond_angstrom": 1.53}}, "largest_force_left_ev_angstrom": 0.038, "structure_from_learned_potential": {"lattice_angstrom": [[11.274, 0.0, 0.0], [0.0, 11.274, 0.0], [0.0, 0.0, 11.274]], "sites_fractional": [["Hf", 0.1111, 0.8806, 0.8763], ["O", 0.0858, 0.2389, 0.0407], ["P", 0.5914, 0.0137, 0.1505], ["Hf", 0.5806, 0.293, 0.6376], ["O", 0.2847, 0.1624, 0.2371], ["Hf", 0.2964, 0.8306, 0.4843], ["P", 0.7143, 0.3719, 0.4039], ["P", 0.9896, 0.0508, 0.3233], ["O", 0.1399, 0.9737, 0.7215], ["Hf", 0.0671, 0.4126, 0.1055], ["O", 0.1598, 0.6916, 0.8381], ["O", 0.3521, 0.7421, 0.034], ["Hf", 0.8476, 0.1309, 0.7863], ["O", 0.3729, 0.9836, 0.3976], ["O", 0.7667, 0.9779, 0.8192], ["O", 0.6839, 0.4263, 0.6744], ["O", 0.9008, 0.1154, 0.2458], ["Hf", 0.2459, 0.1165, 0.4046], ["O", 0.2435, 0.1943, 0.8536], ["O", 0.5409, 0.1096, 0.5803], ["Hf", 0.0961, 0.7893, 0.2127], ["O", 0.4829, 0.3321, 0.182], ["Hf", 0.9845, 0.6259, 0.8419], ["O", 0.0594, 0.5219, 0.9629], ["O", 0.644, 0.8984, 0.5887], ["O", 0.2544, 0.4024, 0.061], ["O", 0.274, 0.5195, 0.5177], ["O", 0.4604, 0.0291, 0.8247], ["Hf", 0.2917, 0.6052, 0.7114], ["P", 0.0177, 0.1643, 0.9535], ["O", 0.5415, 0.9149, 0.0722], ["Hf", 0.7935, 0.5366, 0.5991], ["O", 0.0991, 0.7865, 0.0349], ["Hf", 0.1885, 0.5534, 0.3551], ["O", 0.8278, 0.4154, 0.4654], ["O", 0.1371, 0.4025, 0.27], ["P", 0.5278, 0.2573, 0.0793], ["Hf", 0.3083, 0.3315, 0.2341], ["O", 0.4658, 0.7298, 0.4652], ["Hf", 0.0197, 0.9363, 0.585], ["O", 0.6574, 0.2771, 0.0521], ["O", 0.5954, 0.838, 0.8145], ["O", 0.2273, 0.7352, 0.6091], ["O", 0.4234, 0.3, 0.7324], ["O", 0.3602, 0.5075, 0.3069], ["O", 0.9793, 0.7739, 0.5241], ["O", 0.9318, 0.9834, 0.4245], ["O", 0.733, 0.3239, 0.2801], ["O", 0.7136, 0.0556, 0.1192], ["O", 0.2276, 0.4276, 0.7265], ["Hf", 0.3176, 0.3527, 0.8806], ["Hf", 0.4609, 0.5412, 0.4521], ["O", 0.073, 0.1451, 0.3742], ["O", 0.8311, 0.6811, 0.9081], ["P", 0.9392, 0.6891, 0.4256], ["O", 0.1434, 0.6061, 0.1728], ["O", 0.9032, 0.3683, 0.1205], ["O", 0.422, 0.9046, 0.6068], ["O", 0.8134, 0.6522, 0.4529], ["O", 0.7043, 0.6834, 0.673], ["O", 0.9492, 0.7449, 0.2997], ["O", 0.6284, 0.4825, 0.4054], ["Hf", 0.3036, 0.3371, 0.5903], ["O", 0.0642, 0.9632, 0.2447], ["O", 0.6642, 0.2695, 0.4772], ["O", 0.4018, 0.741, 0.7857], ["O", 0.2152, 0.7423, 0.3416], ["O", 0.1668, 0.9572, 0.4868], ["O", 0.505, 0.1238, 0.1193], ["O", 0.052, 0.0319, 0.9545], ["O", 0.0098, 0.2115, 0.8254], ["O", 0.4573, 0.2794, 0.9677], ["Hf", 0.2944, 0.0681, 0.7537], ["Hf", 0.8044, 0.2274, 0.1457], ["O", 0.9621, 0.8154, 0.7712], ["O", 0.8801, 0.1615, 0.9815], ["O", 0.2778, 0.9321, 0.8952], ["Hf", 0.2292, 0.6242, 0.0041], ["O", 0.0248, 0.5827, 0.4271], ["Hf", 0.4353, 0.8538, 0.9258], ["Hf", 0.5358, 0.9791, 0.4642], ["O", 0.5847, 0.9894, 0.2855], ["Hf", 0.6036, 0.0137, 0.7281], ["O", 0.6837, 0.1814, 0.7472], ["O", 0.3316, 0.5365, 0.887], ["O", 0.4595, 0.5835, 0.6371], ["O", 0.9131, 0.0615, 0.6474], ["Hf", 0.7751, 0.7953, 0.7939], ["O", 0.4631, 0.3754, 0.5243], ["O", 0.2766, 0.2945, 0.4157], ["O", 0.2736, 0.1556, 0.5937], ["Hf", 0.5256, 0.7515, 0.6522], ["O", 0.9332, 0.5438, 0.7015]]}, "structure_after_r2scan": {"lattice_angstrom": [[11.665, 0.121, -0.126], [0.121, 11.157, -0.128], [-0.126, -0.128, 11.012]], "sites_fractional": [["Hf", 0.1115, 0.8785, 0.8719], ["O", 0.0819, 0.2434, 0.0339], ["P", 0.5976, 0.0136, 0.156], ["Hf", 0.5815, 0.2986, 0.6426], ["O", 0.2861, 0.1587, 0.2226], ["Hf", 0.2987, 0.8326, 0.4815], ["P", 0.7123, 0.3679, 0.409], ["P", 0.9986, 0.0597, 0.3094], ["O", 0.137, 0.9715, 0.7156], ["Hf", 0.0636, 0.4158, 0.1066], ["O", 0.1599, 0.6871, 0.8324], ["O", 0.3413, 0.7451, 0.0399], ["Hf", 0.8408, 0.1285, 0.7824], ["O", 0.3742, 0.9804, 0.3924], ["O", 0.762, 0.9792, 0.8229], ["O", 0.6856, 0.4289, 0.6798], ["O", 0.9117, 0.1248, 0.2301], ["Hf", 0.2488, 0.1143, 0.3931], ["O", 0.2472, 0.1924, 0.8422], ["O", 0.5346, 0.1128, 0.5877], ["Hf", 0.0919, 0.7863, 0.2112], ["O", 0.4849, 0.3328, 0.1918], ["Hf", 0.982, 0.6311, 0.845], ["O", 0.0604, 0.5223, 0.9615], ["O", 0.631, 0.8985, 0.596], ["O", 0.2498, 0.4034, 0.0579], ["O", 0.2805, 0.5178, 0.5205], ["O", 0.4556, 0.0281, 0.8352], ["Hf", 0.2939, 0.6046, 0.7108], ["P", 0.0145, 0.1645, 0.9473], ["O", 0.5468, 0.9112, 0.0793], ["Hf", 0.7887, 0.5383, 0.6013], ["O", 0.0941, 0.7817, 0.0303], ["Hf", 0.192, 0.5533, 0.358], ["O", 0.8245, 0.4083, 0.4703], ["O", 0.1439, 0.4005, 0.2703], ["P", 0.5286, 0.2579, 0.0846], ["Hf", 0.3101, 0.3294, 0.2266], ["O", 0.4628, 0.7307, 0.4668], ["Hf", 0.0228, 0.9449, 0.5717], ["O", 0.6517, 0.2783, 0.0514], ["O", 0.5941, 0.8383, 0.825], ["O", 0.2353, 0.7382, 0.6071], ["O", 0.4293, 0.3081, 0.7352], ["O", 0.3571, 0.5088, 0.3051], ["O", 0.9821, 0.7781, 0.5273], ["O", 0.9416, 0.9947, 0.411], ["O", 0.7292, 0.3214, 0.2805], ["O", 0.7151, 0.0545, 0.125], ["O", 0.2309, 0.4249, 0.7231], ["Hf", 0.3167, 0.3502, 0.8802], ["Hf", 0.4613, 0.538, 0.4519], ["O", 0.0805, 0.1528, 0.364], ["O", 0.8307, 0.6776, 0.9146], ["P", 0.9448, 0.6872, 0.4273], ["O", 0.1384, 0.6028, 0.1734], ["O", 0.9043, 0.3729, 0.123], ["O", 0.4144, 0.91, 0.6151], ["O", 0.8245, 0.6505, 0.4535], ["O", 0.6997, 0.6862, 0.6741], ["O", 0.9519, 0.7442, 0.2997], ["O", 0.6303, 0.4828, 0.4144], ["Hf", 0.3118, 0.332, 0.5887], ["O", 0.0685, 0.9661, 0.2318], ["O", 0.6642, 0.2654, 0.4805], ["O", 0.4041, 0.74, 0.7926], ["O", 0.2134, 0.7418, 0.3395], ["O", 0.1695, 0.9593, 0.4759], ["O", 0.512, 0.1235, 0.1238], ["O", 0.0511, 0.0321, 0.9529], ["O", 0.003, 0.2068, 0.8163], ["O", 0.4513, 0.2768, 0.975], ["Hf", 0.2952, 0.0552, 0.7478], ["Hf", 0.8042, 0.2345, 0.14], ["O", 0.9566, 0.8136, 0.7872], ["O", 0.881, 0.1635, 0.9767], ["O", 0.275, 0.9284, 0.8924], ["Hf", 0.2273, 0.6214, 0.0038], ["O", 0.0323, 0.5825, 0.4294], ["Hf", 0.4294, 0.8536, 0.9356], ["Hf", 0.5306, 0.98, 0.4682], ["O", 0.5902, 0.993, 0.294], ["Hf", 0.5965, 0.0165, 0.7412], ["O", 0.6799, 0.1824, 0.7523], ["O", 0.3328, 0.5364, 0.8886], ["O", 0.4609, 0.5825, 0.6393], ["O", 0.9041, 0.0527, 0.6425], ["Hf", 0.7701, 0.7947, 0.8041], ["O", 0.4654, 0.3712, 0.5195], ["O", 0.2858, 0.2906, 0.409], ["O", 0.2789, 0.1514, 0.5881], ["Hf", 0.5219, 0.7518, 0.659], ["O", 0.927, 0.5461, 0.7017]]}, "run_times": ["r²SCAN and HSE06 on the channel's crystal in our DFT code (4 atoms): 11 s on 16 vCPUs (Intel Xeon).", "melt, quench and vibrations of the glass with PET-MAD, 6 runs (93 atoms): 1,009 to 1,897 s each on 4 vCPUs (AMD EPYC, Intel Xeon).", "r²SCAN relaxation of the glass in our DFT code, 6 runs (93 atoms): 113 to 845 s each on 16 vCPUs (AMD EPYC).", "levels of the glass in our DFT code, once with HSE06 and twice with dielectric-dependent PBE0, 6 runs (93 atoms): 370 to 1,429 s each on 16 vCPUs (AMD EPYC, Intel Xeon).", "melt and quench of the insulator on the channel with PET-MAD, 10 runs (270 atoms): 694 to 1,457 s each on 16 vCPUs (AMD EPYC, Intel Xeon).", "r²SCAN relaxation of the stack in our DFT code, 10 runs (360 atoms): 513 to 949 s each on 16 vCPUs (Intel Xeon)."]}